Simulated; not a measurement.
{"formula": "FePd6Ag3", "space_group": "P2_1/m", "property": "magnetic ground state among collinear orders", "method": {"name": "r²SCAN", "program": "dft", "known_error": "On metals of V to Ni other than oxides and halides in our tests, it told rightly whether a magnet has a net moment or is an antiferromagnet in 82 of 96, made strong magnets' net moments 14% too large on average, and gave moments to 13 of 22 that have no magnetic order. Its competing phases and elements may have used any of our builds. Put on one zero, their energies agreed within 0.13 meV per atom in nine of ten, but about one magnetic run in fifty ended in another state."}, "notes": ["The moments are spins alone, and a site's is that within a sphere whose radius is about 0.4 of its atom's shortest bond.", "A label such as Pd1 counts that element's sites, in the structure's order.", "Moments that are too large can reverse the polarisation's sign, as they do in iron.", "r²SCAN puts the magnetic metals Cr, Fe and Co too low in energy beside many of their compounds, so one that has been made can seem unstable, most of all where that element is among its competing phases.", "In our tests r²SCAN made most magnetic metals' net moments too large, a few by over half. A weak moment can be several times too large, and even a large one may not be real."], "caution": "Some of these results are doubtful; see the notes after them.", "structure": {"cell": {"a": 8.704, "b": 3.988, "c": 8.88, "beta": 91.76}, "sites": [["Fe", "2e", 0.0579, 0.25, 0.3838], ["Pd", "2e", 0.1286, 0.25, 0.6798], ["Pd", "2e", 0.3421, 0.25, 0.2998], ["Pd", "2e", 0.5513, 0.25, 0.8999], ["Pd", "2e", 0.7748, 0.25, 0.5076], ["Pd", "2e", 0.85, 0.25, 0.803], ["Pd", "2e", 0.9536, 0.25, 0.1066], ["Ag", "2e", 0.2481, 0.25, 0.9933], ["Ag", "2e", 0.4477, 0.25, 0.5971], ["Ag", "2e", 0.6537, 0.25, 0.2076]], "relaxed_in": "r²SCAN", "starting_structure": "a calculated one from the Alexandria database"}, "values": {"magnetic_order": "ferromagnetic", "kind_of_order_is_decided_in_this_method": false, "net_moment_μB_per_formula_unit": 4.64, "magnetisation_T": 0.35, "site_moments_μB": {"Fe": 3.56, "Pd1": 0.3, "Pd2": 0.18, "Pd3": 0.08, "Pd4": 0.28, "Pd5": 0.19, "Pd6": 0.2}, "spin_polarisation_at_fermi_level_percent": -38, "list_of_orders": [{"order": "spins opposed in none of the Fe–Fe pairs at 3.06 Å, all at 7.14 Å and none at 8.15 Å", "energy_meV_per_magnetic_atom": -1.4}, {"order": "parallel spins", "energy_meV_per_magnetic_atom": 0}, {"order": "spins opposed in none of the Fe–Fe pairs at 3.06 Å, none at 7.14 Å and all at 8.15 Å", "energy_meV_per_magnetic_atom": 1.8}, {"order": "spins opposed in none of the Fe–Fe pairs at 3.06 Å, all at 7.14 Å and all at 8.15 Å", "energy_meV_per_magnetic_atom": 10.8}, {"order": "spins opposed in all of the Fe–Fe pairs at 3.06 Å, none at 7.14 Å and all at 8.15 Å", "energy_meV_per_magnetic_atom": 56}]}, "ground_state": {"method": "r²SCAN", "program": "dft", "energy_above_hull_meV_per_atom": 18}, "notes_on_the_results": {"notes": ["By their coarse meshes of k-points, the list's energies can be several meV off.", "The polarisation is averaged over about 0.1 eV, and is negative since it favours the minority spin.", "The magnetic order is undecided, since the lowest states are too close to rank with confidence. One of them has opposed spins and no net moment, and the values are for another.", "This is the lowest state found from 11 collinear starts. The list's distances and energies, per Fe, are from rougher runs with fewer k-points, on the structure relaxed from parallel spins. With the two compared states relaxed and with the full k-points, the best other state lies 1.5 meV per Fe higher. The list leaves out further states, from +60 up."]}}